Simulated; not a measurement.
{"formula": "Hf3SnC", "space_group": "Cmcm", "property": "relaxed structure and formation energy", "method": {"name": "r²SCAN", "program": "dft", "known_error": "On alloys and other crystals with few anions or none in our tests, it missed measured formation enthalpies by 0.05 eV per atom and volumes by 1.5% on average. Its competing phases and elements may have used any of our builds. Put on one zero, their energies agreed within 0.13 meV per atom in nine of ten, but about one magnetic run in fifty ended in another state."}, "notes": ["A learned potential took the relaxation's first steps, and DFT finished it. No distortion of lower symmetry was looked for, except any that an order of spins or orbitals brings, so the crystal may be unstable against one.", "The values with spin–orbit coupling rest on a further run, with no atom moved. All the others leave it out.", "The hull is built from a list of measured and predicted phases of these elements, in the same method. Most of those were relaxed by a learned potential and then loosely by DFT, which in a few left the potential's cell as it was.", "In our tests the cohesive energies of 22 transition metals missed by 0.4 eV per atom on average, and a compound carries its elements' errors in proportion.", "The states at the Fermi level are averaged over about 0.1 eV.", "A label such as Hf1 counts that element's sites, in the structure's order.", "Our list of phases has no other structure of this formula, so none was compared.", "r²SCAN puts grey tin, the reference for Sn, about 0.1 eV per atom too far below white tin, the metal (against the real difference in Mehl et al., arXiv:2010.07168). So a metal's formation energy can be about 0.1 eV too high for each Sn atom, as our fit to measured intermetallics also finds, with a wide scatter. That changes its energy above the hull only where elemental Sn is a competing phase."], "structure": {"cell": {"a": 3.399, "b": 11.863, "c": 9.018}, "sites": [["Hf", "4c", 0, 0.0383, 0.25], ["Hf", "8f", 0, 0.3776, 0.0426], ["Sn", "4c", 0, 0.7456, 0.25], ["C", "4a", 0, 0, 0]], "relaxed_in": "r²SCAN", "before_relaxation": {"source": "a calculated one from the Open Quantum Materials Database", "space_group": "Cmcm", "cell": {"a": 3.395, "b": 11.975, "c": 9.053}, "sites": [["Hf", "4c", 0, 0.037, 0.25], ["Hf", "8f", 0, 0.3784, 0.0421], ["Sn", "4c", 0, 0.745, 0.25], ["C", "4a", 0, 0, 0]]}}, "values": {"formation_energy_eV_per_atom": -0.719, "energy_above_hull_meV_per_atom": 0, "cohesive_energy_eV_per_atom": 6.71, "band_gap_eV": 0.0, "states_at_fermi_level_per_eV_per_atom": 0.41, "unenhanced_sommerfeld_coefficient_mJ_per_K2_per_mol_of_atoms": 0.98, "density_g_per_cm3": 12.17, "volume_Å3_per_atom": 18.18, "magnetic_order": "none", "formation_energy_with_spin_orbit_eV_per_atom": -0.722, "band_gap_with_spin_orbit_eV": 0.0, "states_at_fermi_level_with_spin_orbit_per_eV_per_atom": 0.43, "dimensions_of_bonding": 3, "is_polar": false, "nearest_neighbours_Å": {"Hf–C": 2.27, "Hf–Sn": 2.97}, "neighbours": {"Hf1": "2 C at 2.30 Å (157° apart), 3 Sn (2 at 2.99 and 1 at 3.47 Å) and 10 Hf (4 at 3.17, 4 at 3.29 and 2 at 3.40 Å)", "Hf2": "2 C at 2.27 Å (97° apart), 3 Sn (2 at 2.97 and 1 at 3.02 Å) and 10 Hf at 3.00 to 3.74 Å", "Sn": "9 Hf (8 at 2.97 to 3.02 and 1 at 3.47 Å) and 2 Sn at 3.40 Å", "C": "6 Hf (4 at 2.27 and 2 at 2.30 Å) [CHf₆ octahedron, angles 83 to 97°]"}, "lowest_mixture_of_other_formulas": [{"formula": "Hf5Sn3", "space_group": "P6_3/mcm", "share_of_atoms": 0.48, "formation_energy_eV_per_atom": -0.433, "structure_is_from": "the Materials Project"}, {"formula": "Hf3C2", "space_group": "Fddd", "share_of_atoms": 0.4, "formation_energy_eV_per_atom": -0.929, "structure_is_from": "Alexandria"}, {"formula": "Hf3SnC2", "space_group": "P6_3/mmc", "share_of_atoms": 0.12, "formation_energy_eV_per_atom": -0.948, "structure_is_by_analogy": true}], "energy_above_that_mixture_meV_per_atom": -26}, "notes_on_the_results": {"notes": ["The formation energy is relative to hcp Hf, grey Sn and graphite.", "The relaxed crystal is itself among the listed phases, one from OQMD.", "No lower state came from starting with parallel spins."]}, "run_times": {"relaxation_and_ground_state": ["The learned potential PET-MAD, first guess at the structure, which DFT may not use (10 atoms): 17 s on 4 vCPUs (AMD EPYC).", "r²SCAN single point, 5 runs (10 atoms): from 18 s (81 k-points, spin-polarised) to 67 s (576 k-points) on 4 vCPUs (Intel Xeon), summing to 3.1 min.", "r²SCAN relaxation, 2 runs (10 atoms): 10 s (192 k-points, 6 steps) and 14 s (576 k-points, 4 steps) on 16 vCPUs (AMD EPYC).", "r²SCAN single point with band energies (10 atoms, 288 k-points, bands at 242 k-points): 44 s on 4 vCPUs (Intel Xeon 6975P-C).", "r²SCAN single point with density of states (10 atoms, 108 k-points, 864-point k-mesh for the density of states): 10 s on 16 vCPUs (Intel Xeon Platinum 8488C).", "r²SCAN+SOC single point with density of states (10 atoms, 108 k-points, 864-point k-mesh for the density of states): 2.3 min on 4 vCPUs (Intel Xeon 6975P-C).", "Together these used 35 vCPU-minutes."]}}